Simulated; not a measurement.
{"formula": "Y4ScP5", "space_group": "I4/m", "property": "band gap", "method": {"name": "HSE06, without phonons or spin–orbit coupling", "program": "dft", "known_error": "In our tests HSE06 closed several narrow gaps, of up to 0.3 eV, and an optical one of 0.75 eV. A zero can also be false where the real crystal has a lower symmetry."}, "structure": {"cell": {"a": 8.874, "c": 5.627}, "sites": [["Y", "8h", 0.2005, 0.4018, 0], ["Sc", "2a", 0, 0, 0], ["P", "2b", 0, 0, 0.5], ["P", "8h", 0.0973, 0.7076, 0]], "relaxed_in": "r²SCAN", "starting_structure": "a calculated one from the Alexandria database"}, "values": {"band_gap_eV": 0.0}, "ground_state": {"method": "r²SCAN", "program": "dft", "energy_above_hull_meV_per_atom": 22, "band_gap_eV": 0.0, "magnetic_order": "none"}, "notes_on_the_results": {"notes": ["The valence and conduction bands overlap, by at least 0.48 eV."]}, "run_times": {"this_property": ["HSE06 single point with band energies (10 atoms, 81 k-points, bands at 6 k-points): 20 s on 16 vCPUs (AMD EPYC)."]}}